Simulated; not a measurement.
{"formula": "CaLaFeO4", "space_group": "I4mm", "property": "relaxed structure and formation energy", "method": {"name": "r²SCAN+U (U = 2.5 eV on Fe)", "program": "dft", "known_error": "On oxides and halides with a U in our tests, it missed measured formation enthalpies by 0.03 eV per atom and volumes by 1% on average. Its competing phases and elements may have used one too. Put on one zero, their energies agreed within 0.13 meV per atom in nine of ten, but about one magnetic run in fifty ended in another state."}, "notes": ["A learned potential took the relaxation's first steps, and DFT finished it. No distortion of lower symmetry was looked for, except any that an order of spins or orbitals brings, so the crystal may be unstable against one.", "The hull is built from a list of measured and predicted phases of these elements, in the same method. Most of those were relaxed by a learned potential and then loosely by DFT, which in a few left the potential's cell as it was.", "The energies of the metals with a U, and of O₂, F₂ and Cl₂, each have a shift that is fitted to measured formation enthalpies.", "A label such as O1 counts that element's sites, in the structure's order.", "The formation energy is relative to fcc Ca, double hcp La, Fe's fitted energy and O₂'s fitted energy.", "The relaxed crystal is itself among the listed phases, one from the Materials Project.", "Its gap is called direct or indirect in the zone of the magnetic cell, which is twice as large as the crystal's primitive cell and folds its bands.", "In our tests on oxides, the gap in r²SCAN with a U missed measured ones by 0.5 eV on average, and was about as often too wide as too narrow.", "r²SCAN+U can choose the wrong magnetic order, or give one to a crystal that really has none."], "values": {"formation_energy_eV_per_atom": -2.914, "energy_above_hull_meV_per_atom": 61, "band_gap_eV": 2.65, "gap_is_direct": false, "least_direct_gap_eV": 2.67, "density_g_per_cm3": 5.43, "volume_Å3_per_atom": 13.05, "magnetic_order": "antiferromagnetic", "kind_of_order_is_decided_in_this_method": true, "net_moment_μB_per_formula_unit": 0.0, "dimensions_of_bonding": 3, "is_polar": true, "nearest_neighbours_Å": {"Fe–O": 1.93, "Ca–O": 2.26, "La–O": 2.31}, "neighbours": {"Ca": "9 O (1 at 2.26, 4 at 2.62 and 4 at 2.74 Å)", "La": "9 O (1 at 2.31, 4 at 2.59 and 4 at 2.75 Å)", "Fe": "6 O (4 at 1.93, 1 at 1.98 and 1 at 2.31 Å) [FeO₆ octahedron, uneven bonds, angles 85 to 95°]", "O1": "1 Fe at 1.98 Å, 1 La at 2.31 Å and 4 Ca at 2.74 Å", "O2": "1 Ca at 2.26 Å, 1 Fe at 2.31 Å and 4 La at 2.75 Å", "O3": "2 Fe at 1.93 Å (170° apart), 2 La at 2.59 Å and 2 Ca at 2.62 Å"}, "shortest_distances_of_other_pairs_Å": {"Ca–Fe": 3.16, "La–Fe": 3.32, "Ca–La": 3.52, "Ca–Ca": 3.84, "La–La": 3.84, "Fe–Fe": 3.84}, "lowest_mixture_of_other_formulas": [{"formula": "LaFeO3", "space_group": "Pnma", "share_of_atoms": 0.714, "formation_energy_eV_per_atom": -2.848, "structure_is_from": "the Materials Project"}, {"formula": "CaO", "space_group": "Fm-3m", "share_of_atoms": 0.286, "formation_energy_eV_per_atom": -3.293, "structure_is_from": "the Materials Project"}], "energy_above_that_mixture_meV_per_atom": 61}, "structure": {"cell": {"a": 3.84, "c": 12.389}, "sites": [["Ca", "2a", 0, 0, 0], ["La", "2a", 0, 0, 0.2845], ["Fe", "2a", 0, 0, 0.6307], ["O", "2a", 0, 0, 0.4708], ["O", "2a", 0, 0, 0.8172], ["O", "4b", 0, 0.5, 0.144]], "relaxed_in": "r²SCAN+U (U = 2.5 eV on Fe)", "before_relaxation": {"source": "a calculated one from the Alexandria database", "space_group": "I4mm", "cell": {"a": 3.899, "c": 12.337}, "sites": [["Ca", "2a", 0, 0, 0], ["La", "2a", 0, 0, 0.2846], ["Fe", "2a", 0, 0, 0.6337], ["O", "2a", 0, 0, 0.4701], ["O", "2a", 0, 0, 0.8162], ["O", "4b", 0, 0.5, 0.1445]]}}, "notes_on_the_results": {"notes": ["Through its 9 O, Ca shares faces with 4 Ca, 1 La and 4 Fe, edges with 4 La, and corners with 4 Ca, 4 La and 1 Fe. Through its 9 O, La shares faces with 1 Ca, 4 La and 4 Fe, edges with 4 Ca, and corners with 4 Ca, 4 La and 1 Fe. Through its 6 O, Fe shares faces with 4 Ca and 4 La, and corners with 1 Ca, 1 La and 4 Fe (Fe–O–Fe 170°).", "Another structure of this formula, one from the Materials Project in space group Cmcm, lies 8 meV per atom above the crystal.", "Occupations of the d shells' natural orbitals, out of 1 for each spin, with U = 2.5 eV on Fe: Fe, majority 1.00 × 3, 0.99, 0.98 and minority 0.30, 0.26, 0.11 × 3."]}, "run_times": {"relaxation_and_ground_state": ["The learned potential PET-OMat, first guess at the structure, which DFT may not use (7 atoms): 10 s on 4 vCPUs (AMD EPYC).", "r²SCAN+U single point, 11 runs: from 7 s (7 atoms, 243 k-points, light settings) to 22 s (14 atoms, 128 k-points, spin-polarised, light settings) on 4 vCPUs (AMD EPYC), summing to 2.6 min.", "r²SCAN+U single point, 2 runs (14 atoms, spin-polarised): 11 s (144 k-points, light settings) and 12 s (200 k-points) on 16 vCPUs (AMD EPYC).", "r²SCAN+U search for the lowest filling of the orbitals (7 atoms, 32 k-points, spin-polarised, light settings): 8 s on 4 vCPUs (AMD EPYC).", "r²SCAN+U relaxation (7 atoms, 243 k-points, spin-polarised, 6 steps): 23 s on 4 vCPUs (AMD EPYC).", "r²SCAN+U relaxation (14 atoms, 75 k-points, spin-polarised, 6 steps): 14 s on 16 vCPUs (AMD EPYC).", "r²SCAN+U single point with band energies, 2 runs (14 atoms, 200 k-points, spin-polarised): 16 s (bands at 26 k-points) and 23 s (bands at 64 k-points) on 16 vCPUs (AMD EPYC).", "Together these used 33 vCPU-minutes."]}}